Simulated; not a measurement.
{"formula": "Rb7K5O6", "space_group": "Amm2", "property": "band gap", "method": {"name": "HSE06, without phonons or spin–orbit coupling, but for the values that name the coupling", "program": "dft", "known_error": "In our tests on 150 semiconductors to which it gave 1 to 4 eV, HSE06 missed the measured gap by 0.3 eV on average, and was up to about 1 eV too narrow in ionic ones."}, "notes": ["Coordinates of k are in the reciprocal axes of the conventional cell."], "values": {"band_gap_eV": 1.81, "gap_type": "indirect", "valence_top_at": "zone-boundary point k = (0.5, 0.5, 0.5)", "conduction_bottom_at": "Γ", "least_direct_gap_eV": 1.91, "least_direct_gap_at": "Γ", "band_gap_with_spin_orbit_eV": 1.81}, "structure": {"cell": {"a": 12.938, "b": 8.853, "c": 8.369}, "sites": [["Rb", "2a", 0, 0, 0], ["Rb", "4e", 0.5, 0.1905, 0.2594], ["Rb", "8f", 0.1693, 0.1903, 0.3606], ["K", "2a", 0, 0, 0.6246], ["K", "4c", 0.344, 0, 0.6245], ["K", "4c", 0.3271, 0, 0.9999], ["O", "2a", 0, 0, 0.3155], ["O", "2b", 0.5, 0, 0.842], ["O", "4c", 0.1724, 0, 0.7851], ["O", "4c", 0.3346, 0, 0.3126]], "relaxed_in": "r²SCAN+rVV10", "starting_structure": "a calculated one from the Alexandria database"}, "ground_state": {"method": "r²SCAN+rVV10", "program": "dft", "energy_above_hull_meV_per_atom": 87, "band_gap_eV": 0.88, "magnetic_order": "none"}, "notes_on_the_results": {"notes": ["Spin–orbit coupling doesn't change the gap in r²SCAN on this structure, and so is taken not to change HSE06's."]}, "run_times": {"this_property": ["HSE06 single point with band energies (18 atoms, 63 k-points, bands at 6 k-points): 51 s on 32 vCPUs (Intel Xeon).", "r²SCAN single point, 2 runs (18 atoms): 25 s (18 k-points) and 41 s (72 k-points) on 4 vCPUs (Intel Xeon).", "r²SCAN single point with band energies, 2 runs (18 atoms, 48 k-points): 8 s (bands at 34 k-points) and 11 s (bands at 70 k-points) on 16 vCPUs (AMD EPYC).", "r²SCAN+SOC single point with band energies (18 atoms, 48 k-points, with a search for the band edges over many further k-points): 46 s on 16 vCPUs (AMD EPYC).", "Together these used 49 vCPU-minutes.", "Of these, the runs added for a study of the band edges with spin–orbit coupling (methods run: r²SCAN, r²SCAN+SOC) used 22 vCPU-minutes.", "A calculation may also rest on runs that weren't added for it."]}}